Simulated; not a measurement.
{"formula": "TbB3O6", "space_group": "C2/c", "property": "band gap", "method": {"name": "HSE06, without phonons or spin–orbit coupling", "program": "our DFT code"}, "notes": ["HSE06's band edges were sought on its k-mesh, at points where the ground state's bands lie at or near their edges, and where its own levels pointed to a narrower gap. So a place that symmetry doesn't fix is usually taken from those bands, and is only rough.", "Real 4f levels can lie within the gap, and absorb light below it.", "Coordinates of k are in the reciprocal axes of the conventional cell.", "The remaining notes are on the crystal's structure and ground state.", "A real form can lie above another if it is made at high pressure or temperature. DFT can also misrank two forms, as r²SCAN puts rutile above anatase, and hcp Co above bcc.", "Tb is calculated as trivalent, with its 4f electrons held in the core, so their moment and levels are left out. Its PAW file is pslibrary's, regenerated with an added f projector that was set by agreement with VASP."], "caution": "The crystal's structure or ground state is in some doubt; see the notes after the results.", "values": {"band_gap_eV": 7.55, "gap_type": "indirect", "valence_top_at": "near k = (0, 0.76, 0)", "conduction_bottom_at": "zone-boundary point k = (0.5, 0.5, 0)", "least_direct_gap_eV": 7.69, "least_direct_gap_at": "near k = (0, 0.47, 0)"}, "structure": {"cell": {"a": 9.613, "b": 7.992, "c": 6.178, "beta": 126.03}, "sites": [["Tb", "4e", 0, 0.2019, 0.25], ["B", "4e", 0, 0.7799, 0.25], ["B", "8f", 0.225, 0.4367, 0.0898], ["O", "8f", 0.1011, 0.3135, 0.997], ["O", "8f", 0.1045, 0.1094, 0.7055], ["O", "8f", 0.2005, 0.4061, 0.5061]], "relaxed_in": "r²SCAN", "starting_structure": "a measured one from the Crystallography Open Database"}, "ground_state": {"method": "r²SCAN", "program": "our DFT code", "energy_above_hull_meV_per_atom": 25, "band_gap_eV": 6.37, "magnetic_order_without_4f_moments": "none"}, "notes_on_the_results": {"notes": ["The remaining notes are on the crystal's structure and ground state.", "The crystal lies 25 meV per atom above another structure of this formula, one from the Materials Project in space group Pnma.", "Tb's filled 4f level can really lie above the anions' bands, and narrow the gap greatly. Tb₂O₃'s measured optical gap is 3.8 eV (quoted by Gillen et al., arXiv:1208.0503), while in our test HSE06 gave 5.1 with Tb's 4f shell frozen."], "on_the_method": {"known_error": "In our tests on 19 crystals other than halides to which it gave over 6 eV, HSE06 missed the measured gap, mostly an edge of absorption, by 0.65 eV on average, and was usually too narrow."}}, "run_times": {"this_property": ["Our DFT code, HSE06 single point with band energies (20 atoms, 3×3×3 k-mesh, bands at 7 k-points): 37 s on 16 vCPUs (AMD EPYC)."]}}